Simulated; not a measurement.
{"formula": "Co2Zn", "space_group": "Cmcm", "property": "band gap", "method": {"name": "HSE06, without phonons or spin–orbit coupling", "program": "dft", "known_error": "In our tests HSE06 closed several narrow gaps, of up to 0.3 eV, and an optical one of 0.75 eV. A zero can also be false where the real crystal has a lower symmetry."}, "notes": ["The remaining notes are on the crystal's structure and ground state.", "r²SCAN puts the magnetic metals Cr, Fe and Co too low in energy beside many of their compounds, so one that has been made can seem unstable, most of all where that element is among its competing phases.", "r²SCAN can give a metal moments that are too large, or that the real one lacks, and can choose the wrong order."], "caution": "The crystal's structure or ground state is in some doubt; see the notes after the results.", "structure": {"cell": {"a": 2.847, "b": 12.2, "c": 4.043}, "sites": [["Co", "4c", 0, 0.0909, 0.25], ["Co", "4c", 0, 0.7453, 0.25], ["Zn", "4c", 0, 0.4186, 0.25]], "relaxed_in": "r²SCAN", "starting_structure": "a calculated one from the Alexandria database"}, "values": {"band_gap_eV": 0.0}, "ground_state": {"method": "r²SCAN", "program": "dft", "energy_above_hull_meV_per_atom": 86, "band_gap_eV": 0.0, "magnetic_order": "antiferromagnetic"}, "notes_on_the_results": {"notes": ["HSE06's result is from a start with a U on the d or f orbitals (but none in the result), which ends 9 meV per atom below the usual start, with no atom moved.", "The remaining notes are on the crystal's structure and ground state.", "Another structure of this formula, one from Alexandria in space group I4/mmm, lies 36 meV per atom below the crystal."]}, "run_times": {"this_property": ["HSE06 single point with band energies (12 atoms, 120 k-points, bands at 12 k-points, spin-polarised): 24 min on 16 vCPUs (Intel Xeon).", "HSE06 single point (12 atoms, 120 k-points, spin-polarised): 60 s on 16 vCPUs (Intel Xeon).", "HSE06 single point with band energies (12 atoms, 120 k-points, bands at 12 k-points, spin-polarised): 76 s on 16 vCPUs (Intel Xeon).", "Together these used 6.9 vCPU-hours."]}}